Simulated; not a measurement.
{"property": "XPS core-level shifts at a defect", "host": "monoclinic HfO₂", "formula": "HfO2", "space_group": "P2_1/c", "defect": "a vacancy of O next to a vacancy of O", "symbol": "v_O–v_O(-2)", "charge": -2, "series": ["Core-level shifts of the host's atoms around native defects in monoclinic HfO₂"], "method": "Every value is calculated by DFT, and not measured, in the plane-wave PAW program VASP 6.6.1. The cell has 144 sites, on a lattice from r²SCAN in our DFT code, with one mean-value k-point, a cutoff of 410 eV and the PAW files Hf_sv_GW and O. The start is the lowest state of this charge in an earlier search of many sites, shapes and spins, in r²SCAN and HSE06. Its relaxation is in the meta-GGA r²SCAN, as a closed shell. That state's bonds, charges and core levels are used to choose at most three atoms, within 5.5 Å of the defect. On that structure, r²SCAN, the screened hybrid HSE06 and the GGA PBEsol give each one's binding energy as the difference of two total energies (ΔSCF), without and with a whole core hole. Its electron leaves the cell, the valence electrons relax, and the atoms and the other core electrons are held. The hole has no spin, and there is no spin–orbit coupling. Such an energy holds a constant of the PAW file, so only its shift is given, from a reference in the same supercell. Our own code aligns each cell with the perfect one by its far atoms' core levels, and takes out the potential of a charged defect's images, as Kumagai and Oba's point charges (Phys. Rev. B 89, 195205) in the crystal's calculated static permittivity. Bader charges are from critic2, with the smooth valence density summed in the whole density's basins, so they can differ from all-electron ones. The warm-ups start from neutral atoms' density, which in a charged cell draws a harmless warning from VASP's mixer (BRMIX).", "definitions": "A positive shift is to a higher binding energy. It's that between two peaks of one sample, with one Fermi level, in the limit of few defects. A defect that moves the Fermi level also moves all the peaks together, which isn't counted. A charged defect's own potential is counted, with no screening by free carriers or by a nearby defect of the other sign. The initial-state part is from the Kohn–Sham core level in the ground state, and the screening part is the rest, which is negative where the electrons screen the hole better than at the reference. The final state is the one that an SCF with a closed shell reached, and there are no satellites, widths or intensities. Few atoms lie beside a dilute defect, so a shift doesn't show that its peak could be seen. A small v is a vacancy.", "lab_check": "This method missed its lab check, whose mark was a mean miss of 25%. On 36 shifts of a host's atom with one or two known bonds changed, r²SCAN's mean miss was 0.63 eV, or 56% of the measured shifts' mean size (59% in HSE06 and 52% in PBEsol). Of the 34 that were measured at 0.3 eV or more, it gave 33 the right sign and 1 almost no shift, but it gave the smaller shift of Si–H in silicon the wrong sign. All are lines of O, C, Si, Ge or As, so no metal's line was checked, and none was measured at a lone defect in a bulk crystal. They are of the same bond at a surface, at an interface or in a film, where its strain, screening and charge differ. Our shift was too large in 13 of the 14 where our defect was charged (mostly O–H), and too small in 15 of the 22 where it was neutral. On 6 shifts between two forms of a guest, mostly in heavily doped or implanted samples, r²SCAN's mean miss was 2.55 eV (89%), with every sign right. Most of that miss is from two shifts in SiO₂ between forms of opposite charge, which it made about 2.5 times too large.", "known_error": "In our tests in r²SCAN, a cell about twice as large moved 35 shifts at 16 charged defects by a mean 0.02 eV (1.5% of their mean size) and at most 0.08, and 12 shifts at 6 neutral ones by a mean 0.04 eV (6%) and at most 0.15, at a deep defect in silicon. A cutoff of 600 eV with harder PAW files for the light elements moved 20 shifts by a mean 0.01 eV (0.7%). Like atoms' core levels in the perfect cells differ by up to 0.04 eV, and mostly by under 0.01, so a shift of under 0.1 eV means little. Searching 61 defects again, with three times the random moves, found a lower state at 7 of their 183 stable charges (4%).", "notes": ["In the search for starts, another spin was too close to this closed shell to tell which is lower.", "Any electrons in the empty site are counted in its neighbours' Bader charges, and can be shared out unevenly among like atoms, so only their sum is reliable.", "In our tests on a few gas molecules, this PAW file for Hf, with its frozen core, made Hf 4f shifts from the HfO₂ molecule's line about 0.3 eV (19%) larger than all-electron ΔSCF's in PySCF."], "lines": [{"line": "Hf 4f", "atom": "Hf1", "which": "the Hf whose bonds the defect changes most, or one of several such, which is on or near a site of its own, 2.0 Å from the nearest part of the defect", "neighbours_in_r²SCAN": "5 O at 2.07 to 2.33 Å", "Bader_charge_in_r²SCAN_e": 1.77, "against": "the line of Hf in the perfect crystal", "shift_eV": {"r²SCAN": -2.43, "HSE06": -2.56, "PBEsol": -2.13}, "agreement_between_methods": "The three methods agree on the sign. They span 0.43 eV, or 18% of their mean size.", "parts_in_r²SCAN_eV": {"initial_state": -1.48, "screening": -0.95}, "alignment_and_images_included_in_r²SCAN_eV": -0.45, "reference_sites_in_r²SCAN": [{"neighbours": "7 O at 2.04 to 2.25 Å", "Bader_charge_e": 2.65}]}, {"line": "O 1s", "atom": "O18", "which": "of the O at and around the defect, the one with the largest initial-state shift, which is on or near a site of its own, 4.0 Å from the nearest part of the defect", "neighbours_in_r²SCAN": "3 Hf at 2.00 to 2.33 Å", "Bader_charge_in_r²SCAN_e": -1.29, "against": "the line of O on the same kind of site in the perfect crystal", "shift_eV": {"r²SCAN": -0.69, "HSE06": -0.72, "PBEsol": -0.65}, "shift_from_the_mean_line_of_all_its_sites_eV": {"r²SCAN": -0.94, "HSE06": -0.98, "PBEsol": -0.89}, "agreement_between_methods": "The three methods agree on the sign. They span 0.07 eV, or 10% of their mean size.", "parts_in_r²SCAN_eV": {"initial_state": -0.58, "screening": -0.11}, "alignment_and_images_included_in_r²SCAN_eV": -0.42, "reference_sites_in_r²SCAN": [{"share": 0.5, "neighbours": "4 Hf at 2.14 to 2.25 Å", "Bader_charge_e": -1.35, "shift_from_the_mean_eV": 0.24}, {"is_this_atom's": true, "share": 0.5, "neighbours": "3 Hf at 2.04 to 2.14 Å", "Bader_charge_e": -1.29, "shift_from_the_mean_eV": -0.24}]}], "structure_in_r²SCAN": {"shape": "A 4-fold site of O is empty. A 4-fold site of O is empty. The two empty sites are 2.57 Å apart. The empty site of O is of kind 1 of 2, which has 4 Hf at 2.14 to 2.25 Å in the perfect crystal. The empty site of O is of kind 1 of 2, which has 4 Hf at 2.14 to 2.25 Å in the perfect crystal.", "largest_force_eV_per_Å": 0.03, "triplet_above_the_closed_shell_at_this_structure_and_k_point_eV": 0.12, "nearest_and_most_shifted_atoms": {"columns": "atom, x, y and z (Å from the defect's middle), Bader charge (e), and initial-state shift (eV; Hf 4f and O 1s) from its own site in the perfect crystal, or for one of the defect's own atoms from its reference", "rows": ["Hf1 0.798 0.162 1.360 +1.77 -1.48", "Hf2 -0.798 -0.163 -1.361 +1.77 -1.48", "Hf3 1.307 2.274 -1.054 +1.94 -1.06", "Hf4 -1.307 -2.275 1.054 +1.94 -1.06", "Hf5 1.331 -2.771 -1.092 +2.40 -0.53", "Hf6 -1.330 2.772 1.093 +2.40 -0.53", "O7 2.025 1.745 0.839 -1.31 -0.42", "O8 -2.026 -1.745 -0.838 -1.31 -0.42", "O9 -0.185 -1.337 2.684 -1.36 -0.30", "O10 0.185 1.336 -2.685 -1.36 -0.30", "O11 -0.691 1.329 2.472 -1.37 -0.39", "O12 0.692 -1.330 -2.473 -1.37 -0.39", "O13 -0.228 -3.893 -0.116 -1.37 -0.35", "O14 0.229 3.894 0.116 -1.37 -0.35", "O15 2.606 -0.884 1.773 -1.31 -0.52", "O16 -2.606 0.884 -1.774 -1.31 -0.52", "O17 1.627 0.872 3.414 -1.29 -0.58", "O18 -1.627 -0.872 -3.414 -1.29 -0.58"]}, "primitive_cell_Å": ["5.1136 0.0000 -0.0068", "0.0000 5.1816 0.0000", "-0.8647 0.0000 5.2237"], "supercell_matrix": [[-1, 2, -1], [1, 2, 1], [2, -1, -1]], "nearest_image_Å": 12.4}, "run_times": ["r²SCAN relaxation in VASP, with core levels and a triplet's single point (142 atoms): 1,006 s on 16 vCPUs (Intel Xeon).", "r²SCAN relaxation of the perfect cell in VASP, with core levels and Bader charges (144 atoms): 341 s on 16 vCPUs (AMD EPYC).", "r²SCAN single point in VASP, and its Bader charges in critic2, 2 runs (142 to 144 atoms): 274 to 278 s each on 16 vCPUs (AMD EPYC, Intel Xeon).", "r²SCAN single points without a core hole and with each, in VASP, from a semilocal warm-up, 3 runs (142 to 144 atoms): 580 to 891 s each on 16 vCPUs (AMD EPYC).", "HSE06 single point without a core hole, in VASP, from a semilocal warm-up, 2 runs (142 to 144 atoms): 1,096 to 1,397 s each on 16 vCPUs (AMD EPYC, Intel Xeon).", "HSE06 single point with a core hole, in VASP, from a semilocal warm-up, 5 runs (142 to 144 atoms): 1,254 to 2,110 s each on 16 vCPUs (AMD EPYC, Intel Xeon).", "PBEsol single points without a core hole and with each, in VASP, from a semilocal warm-up, 3 runs (142 to 144 atoms): 370 to 555 s each on 16 vCPUs (AMD EPYC).", "PBEsol single point without a core hole, in VASP, from a semilocal warm-up (144 atoms): 222 s on 16 vCPUs (AMD EPYC)."]}